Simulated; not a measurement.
{"formula": "SrAl4Te7", "space_group": "Pmn2_1", "property": "refractive index and optical absorption", "method": {"name": "r²SCAN+rVV10 by independent particles, moved to HSE06's gap, without excitons, local fields, phonons or spin–orbit coupling", "program": "dft", "known_error": "In our tests on 54 crystals with direct gaps over 1.2 eV, it missed the refractive index measured below the gap by 3% on average, while Abbe numbers were about a quarter too high, and absorption near the edge was often only half the measured."}, "notes": ["If p, d or f levels of Te form a band edge, spin–orbit coupling mixes them, which can brighten a weak or forbidden transition, though not one that parity forbids, and can shrink the spread between polarisations.", "The onsets share the error of HSE06's gap. In our tests on 150 semiconductors to which it gave 1 to 4 eV, HSE06 missed the measured gap by 0.3 eV on average, and was up to about 1 eV too narrow in ionic ones.", "The remaining notes are on the crystal's structure and ground state.", "The gap in r²SCAN+rVV10 is typically 20 to 30% too narrow, by our tests.", "With spin–orbit coupling a gap in r²SCAN+rVV10 is usually too narrow, so it needn't be nearer the real one than the gap without."], "caution": "Some of these results are doubtful; see the notes after them.", "structure": {"cell": {"a": 16.875, "b": 7.064, "c": 6.846}, "sites": [["Sr", "2a", 0, 0.0955, 0], ["Al", "4b", 0.1214, 0.6552, 0.2555], ["Al", "4b", 0.2504, 0.831, 0.7674], ["Te", "2a", 0, 0.8342, 0.4036], ["Te", "4b", 0.1137, 0.701, 0.8781], ["Te", "4b", 0.1138, 0.3051, 0.3718], ["Te", "4b", 0.2432, 0.1911, 0.8773]], "relaxed_in": "r²SCAN+rVV10", "starting_structure": "a guess, made by putting other elements into a known structure and scaling its cell"}, "values": {"refractive_index_at_long_wavelengths": 2.59, "electronic_permittivity": 6.73, "refractive_index_at_589_nm": 2.83, "refractive_index_at_589_nm_by_polarisation": {"along a": 2.9, "along b": 2.79, "along c": 2.8}, "birefringence_at_long_wavelengths": 0.082, "birefringence_at_589_nm": 0.11, "abbe_number": null, "onset_of_direct_absorption_at_1_per_μm_eV": 2.82, "onset_above_band_gap_eV": 0.4, "onset_of_direct_absorption_at_10_per_μm_eV": 3.26, "direct_absorption_at_589_nm_per_μm": 0, "efficiency_of_an_ideal_solar_cell_0.5_μm_thick_by_direct_absorption_percent": 7.9}, "ground_state": {"method": "r²SCAN+rVV10", "program": "dft", "energy_above_hull_meV_per_atom": 57, "magnetic_order": "none"}, "notes_on_the_results": {"notes": ["Every transition is moved up by 0.37 eV, which makes the least direct gap 2.45 eV, as in HSE06. The band gap in HSE06 is 2.42 eV, and without phonons nothing is absorbed between the two.", "The transition across r²SCAN+rVV10's least direct gap, at Γ, is weak: its Kane energy 2|p|²/m is 0.05 eV, as a mean over polarisations (0.00 along a, 0.12 along b and 0.03 along c). That is summed over the 2 transitions within about 0.03 eV of the lowest. The first transition at that point whose mean Kane energy is 1 eV or more lies 0.62 eV higher.", "Direct absorption that is under 1 per μm, but can still matter in a thick piece, begins at the least direct gap of 2.45 eV.", "Some polarisation reaches 1 per μm at 2.57 eV, and at 2.94 eV all of them do, a spread of 0.37 eV. By axis, it is first reached at 2.57 eV along a, 2.94 eV along b and 2.88 eV along c.", "Up to 9 eV, the mean ε₂, smoothed by 0.1 eV, has a peak of 13 at 5.2 eV.", "The mean index rises by 0.2431 from 656 to 486 nm, for an Abbe number of 7.5, which doesn't count, since the crystal absorbs at or near those wavelengths.", "Sunlight (AM1.5G) offers 7.3 mA/cm² above the band gap of 2.42 eV, of which a film 500 nm thick on a mirror, with no reflection at its front, absorbs 4.1. With only the radiative loss of a perfect absorber with that gap, a film's efficiency would be 7.9%.", "Spin–orbit coupling, which is left out, narrows the least direct gap by 0.20 eV, and may move the onsets by as much.", "The remaining notes are on the crystal's structure and ground state.", "The ground state's band edges weren't searched for again with spin–orbit coupling, so its gap with that may be too wide."]}, "run_times": {"this_property": ["HSE06 single point with band energies (24 atoms, 12 k-points, bands at 7 k-points): 50 s on 32 vCPUs (AMD EPYC).", "r²SCAN+rVV10 single point with independent-particle optics (24 atoms, 24 k-points, 12-point k-mesh for the optics, 283 bands, k·p interpolation between the k-points): 2.6 min on 4 vCPUs (AMD EPYC).", "r²SCAN+rVV10 single point with independent-particle optics (24 atoms, 24 k-points, 1 k-point for the optics, 58 empty bands): 39 s on 16 vCPUs (AMD EPYC).", "Together these used 48 vCPU-minutes."]}}